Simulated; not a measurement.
{"formula": "Sr6InAl2", "space_group": "Immm", "property": "electric field gradients and quadrupole couplings", "method": {"name": "r²SCAN", "program": "dft", "known_error": "These runs use the DFT code's usual PAW data, as the ground state did."}, "notes": ["The gradients are for atoms at rest. Vzz is the tensor's principal value of largest size. A coupling is the size of eQVzz/h, for the isotope's tabulated quadrupole moment Q (Stone, IAEA, INDC(NDS)-0833, 2021). A site's number counts its element's sites in the structure's order.", "Spin–orbit coupling is left out, which can move the gradients at and beside In. In our tests it moved some heavy elements' by next to nothing, and Bi's in Bi₂Se₃ by over half.", "The gradients are those of the magnetic state, whose order, uneven filling of the orbitals or slight distortion can give a site a gradient or an asymmetry that the structure's symmetry forbids. Where it makes a site's atoms differ, the largest is given. An NQR line leaves out the hyperfine field of that order, which would split it."], "caution": "Some of these results are doubtful; see the notes after them.", "values": {"sites": {"Sr1": {"Vzz_1e21_V_per_m2": 3.64, "asymmetry": 0.49, "isotope": "87Sr", "quadrupole_coupling_size_MHz": 26.9, "highest_NQR_line_MHz": 4.39}, "Sr2": {"Vzz_1e21_V_per_m2": 5.31, "asymmetry": 0.51, "isotope": "87Sr", "quadrupole_coupling_size_MHz": 39.1, "highest_NQR_line_MHz": 6.39}, "Sr3": {"Vzz_1e21_V_per_m2": -5.6, "asymmetry": 0.36, "isotope": "87Sr", "quadrupole_coupling_size_MHz": 41.3, "highest_NQR_line_MHz": 6.81}, "In1": {"Vzz_1e21_V_per_m2": 18.8, "asymmetry": 0.14, "isotope": "115In", "quadrupole_coupling_size_MHz": 351, "highest_NQR_line_MHz": 58.5}, "In2": {"Vzz_1e21_V_per_m2": -4.48, "asymmetry": 0.96, "isotope": "115In", "quadrupole_coupling_size_MHz": 83.6, "highest_NQR_line_MHz": 12.8}, "Al1": {"Vzz_1e21_V_per_m2": 1.07, "asymmetry": 0.86, "Vzz_axis": "along a (towards a neighbouring Al)", "isotope": "27Al", "quadrupole_coupling_size_MHz": 3.8, "highest_NQR_line_MHz": 1.03}, "Al2": {"Vzz_1e21_V_per_m2": -2.31, "asymmetry": 0.39, "Vzz_axis": "along c (towards a neighbouring Al)", "isotope": "27Al", "quadrupole_coupling_size_MHz": 8.19, "highest_NQR_line_MHz": 2.39}}}, "structure": {"cell": {"a": 10.822, "b": 11.03, "c": 11.922}, "sites": [["Sr", "8l", 0, 0.2957, 0.325], ["Sr", "8m", 0.1972, 0, 0.2459], ["Sr", "8n", 0.1831, 0.2736, 0], ["In", "2a", 0, 0, 0], ["In", "2c", 0.5, 0.5, 0], ["Al", "4e", 0.3719, 0, 0], ["Al", "4j", 0.5, 0, 0.3917]], "relaxed_in": "r²SCAN", "starting_structure": "a calculated one from the Alexandria database"}, "ground_state": {"method": "r²SCAN", "program": "dft", "energy_above_hull_meV_per_atom": 59, "magnetic_order": "ferromagnetic"}, "notes_on_the_results": {"notes": ["At Al1, a coarser mesh of k-points changes the gradient by 8%.", "At Sr1, Sr2, Sr3, In1 and In2, a coarser mesh of k-points may change the gradient by up to a quarter, or by 0.04 × 10²¹ V/m² where it is small.", "Where the asymmetry is near 1, Vzz's sign and axis say little.", "The remaining notes are on the crystal's structure and ground state.", "DFT often gives a metal weak moments that the real one lacks, so this one's may not be real."]}, "run_times": {"this_property": ["r²SCAN single point with electric field gradients (18 atoms, 288 k-points, spin-polarised): 3.8 min on 16 vCPUs (Intel Xeon).", "r²SCAN single point with electric field gradients on a coarser k-mesh as a check (18 atoms, 5×5×5 k-mesh, spin-polarised): 3.6 min on 4 vCPUs (Intel Xeon).", "Together these used 74 vCPU-minutes."]}}